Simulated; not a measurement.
{"material": "AlAs/Ge on Ge(110)", "family": "junctions between semiconductors of different families", "design": {"substrate": "Ge", "face": "110", "first": "AlAs", "second": "Ge"}, "junction": "AlAs/Ge on Ge(110)", "substrate": "Ge", "face": "110", "method": "VASP. Each layer is strained to the substrate's lattice and relaxed in r²SCAN+rVV10. Its band edges are HSE06's, plus the shift that spin–orbit coupling gives the valence edge in r²SCAN. A superlattice of the two, relaxed in r²SCAN, lines them up. An alloy's conduction edge is the centre of its lowest unfolded valley.", "check_against_measurements": {"summary": "Against 14 measured junctions between families, the barrier for holes missed by 0.38 eV on average and by up to 0.75. Ten have germanium or its tin alloy as one side, six of them from one laboratory, and all ten steps came out too large in size. Only two join a III–V to a II–VI, and both came out about 0.2 eV too small. The other two, with silicon and copper chloride, came out 0.6 eV too small, and silicon-rich layers were left out of these rules after that was seen. Ten were measured on (001), where the offset depends on the interface's make-up, and all were calculated on (110). Barriers for electrons missed by 0.34 on average, their changes were no better than predicting none, and the gaps weren't scored.", "properties": {"barrier for holes": {"bar": "missed, with values 0.38 eV off on average against a bar of 0.34, though its error in a change is 0.17 where predicting no change has 0.49", "least_change_taken_as_resolved": "0.65 eV"}}, "failed": {"barrier for electrons": "an error in a change of 0.34 eV, against a bar of 0.17 and 0.33 for predicting no change"}}, "limits": "The atoms are at rest and the interfaces abrupt. Each layer is taken as coherent and uniform, whether or not it could be grown so. This method's gaps are mostly too small, by up to about 0.3 eV in cubic III–V compounds, 0.5 in cubic II–VI ones and 0.9 in ZnO, so it can close a narrow gap that is really open. Real interfaces between families mix and dope each other, which is left out.", "definition": "A barrier is the step in energy that a carrier meets in passing from the first layer into the second, as the mean of the superlattice's two interfaces. For electrons it is the second layer's conduction edge less the first's, and for holes the first layer's valence edge less the second's.", "barriers_eV": {"HSE06": {"electrons": 0.007, "holes": -1.256}, "HSE06 with spin–orbit coupling": {"electrons": 0.007, "holes": -1.257}}, "alignment_as_calculated": "of type II, with electrons in the first layer and holes in the second, whose edges lie 0.71 eV apart, though its smaller barrier is near enough to zero for the method's error to change the type", "first_layer": {"material": "AlAs", "cell": "four atoms", "unstrained_a_by_Vegards_law_A": 5.665, "mean_strain_in_plane_percent": -0.26, "strain_along_growth_axis_percent": 0.2, "mean_tensile_stress_in_plane_GPa": -0.5, "mean_bond_lengths_A": {"Al–As": 2.45}, "band_gap_eV": {"HSE06": 2.061, "HSE06 with spin–orbit coupling": 1.967}, "HSE06_valleys_above_conduction_edge_eV": {"X": [0.01, 0.01, 0.0], "Δ": [0.16, 0.16, 0.15], "L": [0.87, 0.87, 0.82, 0.82], "Γ": [0.86]}, "r2SCAN_splitting_of_top_two_valence_bands_eV": 0.021, "structure_before_relaxing": {"cell_A": [[3.995, 0.0, 0.0], [0.0, 5.65, 0.0], [0.0, 0.0, 4.012]], "symbols": ["Al", "As", "Al", "As"], "positions_A": [[0.0, 0.0, 1.003], [0.0, 1.412, 3.009], [1.998, 2.825, 3.009], [1.998, 4.238, 1.003]]}, "structure_after_relaxing": {"cell_A": [[3.995, 0.0, 0.0], [0.0, 5.65, 0.0], [0.0, 0.0, 4.014]], "symbols": ["Al", "As", "Al", "As"], "positions_A": [[0.0, 0.002, 1.003], [-0.0, 1.411, 3.01], [1.998, 2.827, 3.01], [1.998, 4.236, 1.003]]}}, "second_layer": {"material": "Ge", "cell": "four atoms", "unstrained_a_by_Vegards_law_A": 5.65, "mean_strain_in_plane_percent": 0.0, "strain_along_growth_axis_percent": -0.0, "mean_tensile_stress_in_plane_GPa": -0.1, "mean_bond_lengths_A": {"Ge–Ge": 2.447}, "band_gap_eV": {"HSE06": 0.812, "HSE06 with spin–orbit coupling": 0.716}, "HSE06_valleys_above_conduction_edge_eV": {"L": [-0.0, -0.0, 0.0, 0.0], "Γ": [0.09], "Δ": [0.24, 0.24, 0.24], "X": [0.44, 0.44, 0.44]}, "r2SCAN_splitting_of_top_two_valence_bands_eV": 0.0, "structure_before_relaxing": {"cell_A": [[3.995, 0.0, 0.0], [0.0, 5.65, 0.0], [0.0, 0.0, 3.995]], "symbols": ["Ge", "Ge", "Ge", "Ge"], "positions_A": [[0.0, 0.0, 0.999], [0.0, 1.412, 2.996], [1.998, 2.825, 2.996], [1.998, 4.238, 0.999]]}, "structure_after_relaxing": {"cell_A": [[3.995, 0.0, 0.0], [0.0, 5.65, 0.0], [0.0, 0.0, 3.995]], "symbols": ["Ge", "Ge", "Ge", "Ge"], "positions_A": [[0.0, 0.0, 0.999], [0.0, 1.412, 2.996], [1.998, 2.825, 2.996], [1.998, 4.238, 0.999]]}}, "superlattice_before_relaxing": {"cell_A": [[3.995, 0.0, 0.0], [0.0, 5.65, 0.0], [0.0, 0.0, 32.036]], "symbols": ["Al", "As", "Al", "As", "Al", "As", "Al", "As", "Al", "As", "Al", "As", "Al", "As", "Al", "As", "Ge", "Ge", "Ge", "Ge", "Ge", "Ge", "Ge", "Ge", "Ge", "Ge", "Ge", "Ge", "Ge", "Ge", "Ge", "Ge"], "positions_A": [[3.995, 0.002, 1.003], [3.995, 1.411, 3.01], [1.998, 2.827, 3.01], [1.998, 4.236, 1.003], [3.995, 0.002, 5.017], [3.995, 1.411, 7.024], [1.998, 2.827, 7.024], [1.998, 4.236, 5.017], [3.995, 0.002, 9.031], [3.995, 1.411, 11.038], [1.998, 2.827, 11.038], [1.998, 4.236, 9.031], [3.995, 0.002, 13.045], [3.995, 1.411, 15.052], [1.998, 2.827, 15.052], [1.998, 4.236, 13.045], [3.995, 0.0, 17.054], [3.995, 1.412, 19.052], [1.998, 2.825, 19.052], [1.998, 4.238, 17.054], [3.995, 0.0, 21.049], [3.995, 1.412, 23.047], [1.998, 2.825, 23.047], [1.998, 4.238, 21.049], [3.995, 0.0, 25.045], [3.995, 1.412, 27.042], [1.998, 2.825, 27.042], [1.998, 4.238, 25.045], [3.995, 0.0, 29.04], [3.995, 1.412, 31.037], [1.998, 2.825, 31.037], [1.998, 4.238, 29.04]]}, "superlattice_after_relaxing": {"cell_A": [[3.995, 0.0, 0.0], [0.0, 5.65, 0.0], [0.0, 0.0, 32.036]], "symbols": ["Al", "As", "Al", "As", "Al", "As", "Al", "As", "Al", "As", "Al", "As", "Al", "As", "Al", "As", "Ge", "Ge", "Ge", "Ge", "Ge", "Ge", "Ge", "Ge", "Ge", "Ge", "Ge", "Ge", "Ge", "Ge", "Ge", "Ge"], "positions_A": [[3.995, -0.042, 1.012], [3.995, 1.327, 3.044], [1.998, 2.735, 3.022], [1.998, 4.181, 1.034], [3.995, -0.08, 5.039], [3.995, 1.333, 7.036], [1.998, 2.747, 7.022], [1.998, 4.157, 5.019], [3.995, -0.078, 9.035], [3.995, 1.332, 11.038], [1.998, 2.745, 11.018], [1.998, 4.158, 9.021], [3.995, -0.09, 13.035], [3.995, 1.356, 15.022], [1.998, 2.783, 15.044], [1.998, 4.152, 13.013], [3.995, 0.021, 17.096], [3.995, 1.512, 19.04], [1.998, 2.926, 19.054], [1.998, 4.262, 17.01], [3.995, 0.087, 21.036], [3.995, 1.498, 23.037], [1.998, 2.911, 23.053], [1.998, 4.323, 21.056], [3.995, 0.087, 25.037], [3.995, 1.498, 27.034], [1.998, 2.912, 27.054], [1.998, 4.323, 25.052], [3.995, 0.102, 29.037], [3.995, 1.437, 31.081], [1.998, 2.847, 30.995], [1.998, 4.338, 29.05]]}, "run_times": ["r²SCAN+rVV10 relaxation of a strained layer in VASP, 2 runs (4 atoms): 62 to 65 s each on 16 vCPUs (Intel Xeon).", "r²SCAN and HSE06 levels of a strained layer in VASP, 2 runs (4 atoms): 31 to 246 s each on 16 vCPUs (Intel Xeon).", "r²SCAN levels of a strained layer, without and with spin–orbit coupling, in VASP, 2 runs (4 atoms): 34 to 62 s each on 16 vCPUs (Intel Xeon).", "r²SCAN relaxation of the superlattice in VASP (32 atoms): 474 s on 16 vCPUs (Intel Xeon)."]}